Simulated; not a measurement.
{"formula": "CaPt12B6", "space_group": "R-3m", "property": "relaxed structure and formation energy", "method": {"name": "r²SCAN", "program": "our DFT code", "known_error": "On alloys and other crystals with few anions or none in our tests, it missed measured formation enthalpies by 0.05 eV per atom and volumes by 1.5% on average. Its competing phases and elements may have used any of our builds. Put on one zero, their energies agreed within 0.13 meV per atom in nine of ten, but about one magnetic run in fifty ended in another state."}, "notes": ["A learned potential took the relaxation's first steps, and DFT finished it. No distortion of lower symmetry was looked for, except any that an order of spins or orbitals brings, so the crystal may be unstable against one.", "The values with spin–orbit coupling rest on a further run, with no atom moved. All the others leave it out. In our tests on six compounds, our DFT code and VASP differed by 0.01 eV per atom on average in the coupling's effect on the formation energy.", "The hull is built from a list of measured and predicted phases of these elements, in the same method. Most of those were relaxed by a learned potential and then loosely by DFT, which in a few left the potential's cell as it was.", "In our tests the cohesive energies of 22 transition metals missed by 0.4 eV per atom on average, and a compound carries its elements' errors in proportion.", "The states at the Fermi level are averaged over about 0.1 eV.", "A label such as Pt1 counts that element's sites, in the structure's order.", "The formation energy is relative to fcc Ca, fcc Pt and α-rhombohedral B.", "Our list of phases has no other structure of this formula, so none was compared."], "structure": {"cell": {"a": 11.011, "c": 7.975}, "sites": [["Ca", "3a", 0, 0, 0], ["Pt", "18g", 0.3764, 0, 0.5], ["Pt", "18h", 0.0959, 0.9041, 0.3738], ["B", "18h", 0.1188, 0.8812, 0.668]], "relaxed_in": "r²SCAN", "before_relaxation": {"source": "a guess, made by putting other elements into another crystal's structure, and relaxing or resizing it with learned potentials", "space_group": "R-3m", "cell": {"a": 11.247, "c": 7.783}, "sites": [["Ca", "3a", 0, 0, 0], ["Pt", "18g", 0.3803, 0, 0.5], ["Pt", "18h", 0.0984, 0.9016, 0.3755], ["B", "18h", 0.1119, 0.8881, 0.6772]]}}, "values": {"formation_energy_eV_per_atom": -0.31, "energy_above_hull_meV_per_atom": 131, "cohesive_energy_eV_per_atom": 5.96, "band_gap_eV": 0.0, "states_at_fermi_level_per_eV_per_atom": 0.3, "unenhanced_sommerfeld_coefficient_mJ_per_K2_per_mol_of_atoms": 0.71, "density_g_per_cm3": 14.55, "volume_Å3_per_atom": 14.69, "magnetic_order": "none", "formation_energy_with_spin_orbit_eV_per_atom": -0.277, "band_gap_with_spin_orbit_eV": 0.0, "states_at_fermi_level_with_spin_orbit_per_eV_per_atom": 0.31, "dimensions_of_bonding": 3, "is_polar": false, "nearest_neighbours_Å": {"Pt–B": 2.1, "Ca–B": 3.48}, "neighbours": {"Ca": "6 B at 3.48 Å and 18 Pt (6 at 3.50 and 12 at 3.70 Å) [6 more B at 4.09 Å]", "Pt1": "2 B at 2.10 Å (99° apart), 7 Pt at 2.72 to 2.90 Å and 2 Ca at 3.70 Å [2 more B at 2.80 Å]", "Pt2": "3 B (2 at 2.11 and 1 at 2.39 Å, the nearest two 137° apart), 9 Pt at 2.72 to 3.17 Å and 1 Ca at 3.50 Å", "B": "5 Pt (2 at 2.10, 2 at 2.11 and 1 at 2.39 Å) and 1 Ca at 3.48 Å"}, "lowest_mixture_of_other_formulas": [{"formula": "Pt2B", "space_group": "Pnnm", "share_of_atoms": 0.51, "formation_energy_eV_per_atom": -0.285, "structure_is_by_analogy": true}, {"formula": "Ca2Pt12B5", "space_group": "Pmm2", "share_of_atoms": 0.462, "formation_energy_eV_per_atom": -0.612, "structure_is_from": "our own calculations"}, {"formula": "CaB6", "space_group": "Pm-3m", "share_of_atoms": 0.028, "formation_energy_eV_per_atom": -0.477, "structure_is_from": "the Materials Project"}], "energy_above_that_mixture_meV_per_atom": 131}, "notes_on_the_results": {"notes": ["No lower state came from starting with parallel spins."]}, "run_times": {"relaxation_and_ground_state": ["The learned potential PET-MAD, first guess at the structure, which DFT may not use (19 atoms): 13 s on 4 vCPUs (AMD EPYC).", "Our DFT code, r²SCAN single point, 2 runs (19 atoms): 11 s (5×5×5 k-mesh, light settings) and 22 s (28 k-points, spin-polarised) on 4 vCPUs (Intel Xeon).", "Our DFT code, r²SCAN single point, 3 runs (19 atoms): from 7 s (5×5×5 k-mesh, spin-polarised, light settings) to 13 s (7×7×7 k-mesh) on 16 vCPUs (Intel Xeon), summing to 31 s.", "Our DFT code, r²SCAN relaxation (19 atoms, 175 k-points, 8 steps): 23 s on 16 vCPUs (Intel Xeon).", "Our DFT code, r²SCAN single point with band energies (19 atoms, 180 k-points, bands at 110 k-points): 39 s on 16 vCPUs (Intel Xeon).", "Our DFT code, r²SCAN single point with density of states (19 atoms, 80 k-points, 640-point k-mesh for the density of states): 13 s on 16 vCPUs (Intel Xeon).", "Our DFT code, r²SCAN+SOC single point with density of states (19 atoms, 80 k-points, 640-point k-mesh for the density of states): 78 s on 16 vCPUs (Intel Xeon).", "Together these used 52 vCPU-minutes."]}}